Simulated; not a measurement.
{"formula": "PrCuSn", "space_group": "P6_3/mmc", "property": "Bader charges", "method": {"name": "r²SCAN, with Bader's analysis of the density", "program": "our DFT code", "known_error": "In our tests on ten compounds of lanthanides with 4f in the core, our DFT code's charge on the lanthanide was 0.03 to 0.08 e higher than VASP's, and no other element's differed by more."}, "notes": ["A Bader charge is not an oxidation state: in a salt it's usually smaller, and in an alloy it also counts how the atoms share the space.", "Our own script averages the atoms' charges, and gives any maximum of the density on a bond between two like atoms of a non-metal or metalloid to those atoms.", "Electrons between the atoms, as in an electride, count as an atom's unless the density has a maximum there.", "The values leave out spin–orbit coupling.", "The remaining notes are on the crystal's structure and ground state.", "Pr is calculated as trivalent, with its 4f electrons held in the core, so their moment and levels are left out. Its PAW file is pslibrary's, regenerated with an added f projector that was set by agreement with VASP.", "The ground state's values with spin–orbit coupling are our DFT code's without it, plus the changes that VASP finds in r²SCAN, since our DFT code can't add it with our PAW files that hold 4f electrons in the core."], "structure": {"cell": {"a": 4.532, "c": 8.159}, "sites": [["Pr", "2a", 0, 0, 0], ["Cu", "2c", "1/3", "2/3", 0.25], ["Sn", "2d", "1/3", "2/3", 0.75]], "relaxed_in": "r²SCAN", "starting_structure": "a calculated one from the Materials Project"}, "values": {"mean_charges_e": {"Pr": 1.52, "Cu": -0.49, "Sn": -1.03}, "mean_basin_volumes_Å3": {"Pr": 22.2, "Cu": 19.2, "Sn": 31.1}}, "ground_state": {"method": "r²SCAN", "program": "our DFT code", "energy_above_hull_meV_per_atom": 0, "magnetic_order_without_4f_moments": "none"}, "run_times": {"this_property": ["Our DFT code, r²SCAN single point with Bader charges (6 atoms, 726 k-points): 16 s on 4 vCPUs (AMD EPYC)."]}}